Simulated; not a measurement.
{"formula": "YAuSnSe3", "space_group": "Pnma", "property": "relaxed structure and formation energy", "method": {"name": "r²SCAN+rVV10", "program": "dft"}, "notes": ["The values with spin–orbit coupling rest on a further run, with no atom moved. All the others leave it out.", "The hull is built from a list of measured and predicted phases of these elements, in the same method. Most of those were relaxed by a learned potential and then loosely by DFT, which in a few left the potential's cell as it was.", "In our tests the cohesive energies of 22 transition metals missed by 0.4 eV per atom on average, and a compound carries its elements' errors in proportion.", "A label such as Se1 counts that element's sites, in the structure's order.", "The formation energy is relative to hcp Y (ferromagnetic in r²SCAN+rVV10, unlike the real metal; the moments lower that metal by about 40 meV per Y atom), fcc Au, grey Sn and trigonal Se.", "Our list of phases has no other structure of this formula, so none was compared."], "caution": "Some of these results are doubtful; see the notes after them.", "structure": {"cell": {"a": 10.211, "b": 4.11, "c": 15.021}, "sites": [["Y", "4c", 0.1735, 0.25, 0.0326], ["Au", "4c", 0.1961, 0.25, 0.3473], ["Sn", "4c", 0.502, 0.25, 0.7951], ["Se", "4c", 0.144, 0.25, 0.5049], ["Se", "4c", 0.3099, 0.25, 0.2049], ["Se", "4c", 0.4915, 0.25, 0.6107]], "relaxed_in": "r²SCAN+rVV10", "before_relaxation": {"source": "a calculated one from the Open Quantum Materials Database", "space_group": "Pnma", "cell": {"a": 10.08, "b": 4.203, "c": 15.473}, "sites": [["Y", "4c", 0.1795, 0.25, 0.0217], ["Au", "4c", 0.242, 0.25, 0.3276], ["Sn", "4c", 0.4645, 0.25, 0.7887], ["Se", "4c", 0.1468, 0.25, 0.4749], ["Se", "4c", 0.3469, 0.25, 0.1843], ["Se", "4c", 0.4753, 0.25, 0.6058]]}}, "values": {"formation_energy_eV_per_atom": -1.061, "energy_above_hull_meV_per_atom": 43, "cohesive_energy_eV_per_atom": 4.35, "band_gap_eV": 0.28, "gap_is_direct": false, "least_direct_gap_eV": 0.97, "density_g_per_cm3": 6.76, "volume_Å3_per_atom": 26.27, "magnetic_order": "none", "formation_energy_with_spin_orbit_eV_per_atom": -1.053, "band_gap_with_spin_orbit_eV": 0.24, "least_direct_gap_with_spin_orbit_eV": 0.94, "dimensions_of_bonding": 3, "is_polar": false, "nearest_neighbours_Å": {"Au–Se": 2.43, "Sn–Se": 2.77, "Y–Se": 2.81}, "neighbours": {"Y": "6 Se at 2.81 to 2.94 Å [YSe₆ octahedron, angles 79 to 109°]", "Au": "2 Se at 2.43 Å (164° apart) and 2 Sn at 2.99 Å", "Sn": "4 Se (1 at 2.77, 2 at 2.81 and 1 at 3.34 Å) and 2 Au at 2.99 Å [SnSe₄, all to one side, with angles of 73, 92, 94 and 156°]", "Se1": "1 Au at 2.43 Å, 2 Y at 2.81 Å and 1 Sn at 3.34 Å", "Se2": "1 Au at 2.43 Å, 2 Sn at 2.81 Å and 1 Y at 2.94 Å", "Se3": "1 Sn at 2.77 Å and 3 Y (1 at 2.84 and 2 at 2.90 Å)"}, "shortest_distances_of_other_pairs_Å": {"Y–Au": 3.71}, "lowest_mixture_of_other_formulas": [{"formula": "Y2Se3", "space_group": "Fddd", "share_of_atoms": 0.417, "formation_energy_eV_per_atom": -2.192, "structure_is_from": "the Materials Project"}, {"formula": "SnSe2", "space_group": "P-3m1", "share_of_atoms": 0.25, "formation_energy_eV_per_atom": -0.443, "structure_is_from": "the Materials Project"}, {"formula": "SnSe", "space_group": "Pnma", "share_of_atoms": 0.167, "formation_energy_eV_per_atom": -0.478, "structure_is_from": "the Materials Project"}, {"formula": "Au", "share_of_atoms": 0.167}], "energy_above_that_mixture_meV_per_atom": 43}, "notes_on_the_results": {"notes": ["DFT reaches this structure both by itself and after a learned potential has taken the relaxation's first steps. No distortion of lower symmetry was looked for, except any that an order of spins or orbitals brings, so the crystal may be unstable against one.", "With a gap as narrow as this crystal's, r²SCAN+rVV10 can put the wrong valley lowest, as it does in Ge.", "The crystal's relaxation moved far from the starting structure.", "Through its 6 Se, Y shares edges with 4 Y and 2 Sn, and corners with 3 Sn. Through its 4 Se, Sn shares edges with 2 Y, and corners with 3 Y and 2 Sn (Sn–Se–Sn 94°). That count leaves out Au.", "No moments survive from a start with parallel spins.", "The band gap is indirect, from Γ to a point near k = (0, 0.46, 0). The least direct gap lies at Γ. Here k is in the reciprocal axes of the conventional cell.", "In r²SCAN+rVV10, a gap as narrow as this crystal's is often half the real one, or less."], "on_the_method": {"known_error": "On compounds with a large volume per atom in our tests, it missed measured formation enthalpies by 0.06 eV per atom and volumes by 1.7% on average. Its competing phases and elements may have used any of our builds. Put on one zero, their energies agreed within 0.13 meV per atom in nine of ten, but about one magnetic run in fifty ended in another state."}}, "run_times": {"relaxation_and_ground_state": ["The learned potential PET-MAD, first guess at the structure, which DFT may not use (24 atoms): 19 s on 4 vCPUs (AMD EPYC).", "r²SCAN+rVV10 single point, 6 runs (24 atoms): from 10 s (20 k-points, spin-polarised, light settings) to 18 s (64 k-points) on 16 vCPUs (AMD EPYC), summing to 87 s.", "r²SCAN+rVV10 single point, 2 runs (24 atoms, 20 k-points): 18 s (light settings) and 18 s on 4 vCPUs (AMD EPYC).", "r²SCAN+rVV10 relaxation, 2 runs (24 atoms): 24 s (16 k-points, 8 steps) and 32 s (36 k-points, 7 steps) on 16 vCPUs (AMD EPYC).", "r²SCAN+rVV10 single point with band energies, 3 runs (24 atoms, 32 k-points): from 14 s (bands at 7 k-points) to 32 s (bands at 65 k-points) on 16 vCPUs (AMD EPYC), summing to 66 s.", "r²SCAN+rVV10+SOC single point with band energies (24 atoms, 20 k-points, bands at 13 k-points): 46 s on 16 vCPUs (AMD EPYC).", "Together these used 72 vCPU-minutes."]}}